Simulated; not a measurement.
{"formula": "MgRhIn", "space_group": "P4_2/mmc", "property": "relaxed structure and formation energy", "method": {"name": "r²SCAN", "program": "dft", "known_error": "On alloys and other crystals with few anions or none in our tests, it missed measured formation enthalpies by 0.05 eV per atom and volumes by 1.5% on average. Its competing phases and elements may have used any of our builds. Put on one zero, their energies agreed within 0.13 meV per atom in nine of ten, but about one magnetic run in fifty ended in another state."}, "notes": ["A learned potential took the relaxation's first steps, and DFT finished it. No distortion of lower symmetry was looked for, except any that an order of spins or orbitals brings, so the crystal may be unstable against one.", "The hull is built from a list of measured and predicted phases of these elements, in the same method. Most of those were relaxed by a learned potential and then loosely by DFT, which in a few left the potential's cell as it was.", "In our tests the cohesive energies of 22 transition metals missed by 0.4 eV per atom on average, and a compound carries its elements' errors in proportion.", "The states at the Fermi level are averaged over about 0.1 eV.", "The formation energy is relative to hcp Mg, fcc Rh and tetragonal In."], "values": {"formation_energy_eV_per_atom": -0.513, "energy_above_hull_meV_per_atom": 0, "cohesive_energy_eV_per_atom": 3.7, "band_gap_eV": 0.0, "states_at_fermi_level_per_eV_per_atom": 0.31, "unenhanced_sommerfeld_coefficient_mJ_per_K2_per_mol_of_atoms": 0.74, "density_g_per_cm3": 6.63, "volume_Å3_per_atom": 20.22, "magnetic_order": "none", "dimensions_of_bonding": 3, "is_polar": false, "nearest_neighbours_Å": {"Mg–Rh": 2.7, "Rh–In": 2.7}, "neighbours": {"Mg": "4 Rh at 2.70 Å and 6 In (2 at 2.98 and 4 at 3.19 Å)", "Rh": "4 Mg at 2.70 Å, 4 In at 2.70 Å and 2 Rh at 2.98 Å", "In": "4 Rh at 2.70 Å and 6 Mg (2 at 2.98 and 4 at 3.19 Å)"}, "lowest_mixture_of_other_formulas": [{"formula": "Mg3Rh2In2", "space_group": "R-3m", "share_of_atoms": 0.583, "formation_energy_eV_per_atom": -0.444, "structure_is_from": "OQMD"}, {"formula": "MgRh3In2", "space_group": "P-3m1", "share_of_atoms": 0.25, "formation_energy_eV_per_atom": -0.603, "structure_is_by_analogy": true}, {"formula": "MgRhIn2", "space_group": "Pnma", "share_of_atoms": 0.167, "formation_energy_eV_per_atom": -0.414, "structure_is_from": "Alexandria"}], "energy_above_that_mixture_meV_per_atom": -34}, "structure": {"cell": {"a": 4.515, "c": 5.952}, "sites": [["Mg", "2c", 0, 0.5, 0], ["Rh", "2e", 0, 0, 0.25], ["In", "2d", 0, 0.5, 0.5]], "relaxed_in": "r²SCAN", "before_relaxation": {"source": "a calculated one from the Alexandria database", "space_group": "P4_2/mmc", "cell": {"a": 4.555, "c": 5.995}, "sites": [["Mg", "2c", 0, 0.5, 0], ["Rh", "2e", 0, 0, 0.25], ["In", "2d", 0, 0.5, 0.5]]}}, "notes_on_the_results": {"notes": ["Another structure of this formula, one built by analogy with a form of CaRhIn, in space group Pnma, lies 48 meV per atom above the crystal.", "The relaxed crystal is itself among the listed phases, one from Alexandria.", "No lower state came from starting with parallel spins."]}, "run_times": {"relaxation_and_ground_state": ["The learned potential PET-MAD, first guess at the structure, which DFT may not use (6 atoms): 11 s on 4 vCPUs (Intel Xeon).", "r²SCAN single point, 5 runs (6 atoms): from 6 s (256 k-points, light settings) to 11 s (720 k-points) on 4 vCPUs (AMD EPYC), summing to 43 s.", "r²SCAN relaxation (6 atoms, 294 k-points, 4 steps): 11 s on 4 vCPUs (AMD EPYC).", "r²SCAN single point with band energies (6 atoms, 360 k-points, bands at 186 k-points): 12 s on 4 vCPUs (AMD EPYC).", "Together these used 5.1 vCPU-minutes."]}}